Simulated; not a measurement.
{"formula": "KMn2O(HPO4)(PO4)", "space_group": "P2_1/m", "property": "magnetocrystalline anisotropy and orbital moments", "method": {"name": "r²SCAN with spin–orbit coupling, in the projected form, by second variation, without the spins' canting", "program": "dft", "known_error": "Our tests hardly cover such a crystal, and so don't give its error. r²SCAN has no unique form for spins that can tilt. On 60 random magnets with small cells, in the DFT code but with older PAW data and coarser k-meshes, the spin–orbit part in its multicollinear form, which we trust less, differed from the projected form's by a median of 21%, and had the other sign for 6."}, "notes": ["The anisotropy field is 2K/M, the magnetic hardness is √(K/μ₀M²), and the bound on the energy product is for a coercivity as large as that field.", "The anisotropy is for 0 K, and includes the dipolar energy. We haven't tested the orbital moments against measurements.", "An element's sites are numbered as they come in the structure.", "The remaining notes are on the crystal's structure and ground state.", "In our tests on oxides, the gap in r²SCAN with a U missed measured ones by 0.5 eV on average, and was about as often too wide as too narrow.", "r²SCAN+U can choose the wrong magnetic order, or give one to a crystal that really has none."], "caution": "Some of these results are doubtful; see the notes after them.", "structure": {"cell": {"a": 6.253, "b": 6.911, "c": 8.85, "beta": 107.56}, "sites": [["K", "2e", 0.4472, 0.25, 0.8287], ["Mn", "2a", 0, 0, 0], ["Mn", "2e", 0.9627, 0.25, 0.2871], ["H", "2e", 0.5799, 0.25, 0.4941], ["P", "2e", 0.3895, 0.25, 0.1904], ["P", "2e", 0.9324, 0.25, 0.6543], ["O", "2e", 0.0196, 0.25, 0.5114], ["O", "2e", 0.2877, 0.25, 0.3285], ["O", "2e", 0.6433, 0.25, 0.2629], ["O", "2e", 0.6672, 0.25, 0.6059], ["O", "2e", 0.9179, 0.25, 0.0624], ["O", "4f", 0.0165, 0.0709, 0.7566], ["O", "4f", 0.3153, 0.0685, 0.0852]], "relaxed_in": "r²SCAN+U (U = 1.7 eV on Mn)", "starting_structure": "a measured one from the Crystallography Open Database"}, "values": {"anisotropy_constant_MJ_per_m3": 0.21, "anisotropy_energy_meV_per_magnetic_atom": 0.12, "easy_axis": "b", "hard_axis": "[1 0 0.23]", "direction_is_clear_of_the_known_error": null, "anisotropy_field_T": 1.0, "magnetic_hardness_parameter": 1.0, "bound_on_the_energy_product_kJ_per_m3": 52, "spin_magnetisation_T": 0.51, "orbital_moments_μB": {"spins along b": {"Mn1": -0.005, "Mn2": -0.023, "O5": -0.002}, "spins along [−0.05 0 1]": {"Mn1": -0.018, "Mn2": -0.002, "O5": -0.002}}}, "ground_state": {"method": "r²SCAN+U", "program": "dft", "energy_above_hull_meV_per_atom": 0, "magnetic_order": "ferromagnetic"}, "notes_on_the_results": {"notes": ["These values may be far off, even in sign, since it is an insulator whose Mn has 4 of one spin's d orbitals, and none of the other's, over 80% full.", "Spin–orbit coupling is added to the collinear state by second variation. In r²SCAN the spin moments within atomic spheres are Mn1 3.34, Mn2 3.33, O5 −0.03, O6 0.08 μB. This calculation leaves out the U, so its moments and gap differ from the ground state's. Without spin–orbit coupling, and on a rough k-mesh, the gap is about 0.6 eV.", "The easiest direction comes out as b. Spins along [−0.05 0 1] cost 0.117 meV per magnetic atom more, and along [1 0 0.23], the hardest, 0.367. The barrier between the first two is K = 0.206 MJ/m³. In our tests on insulators semilocal functionals have missed by as much as this K, so which direction is easiest is in some doubt.", "In meV per magnetic atom, the energy along [−0.05 0 1] less that along b is made of +0.119 from spin–orbit coupling in second variation and −0.001 from the dipolar fields between the atoms (without a sample's shape). Half the change in each element's spin–orbit energy is K +0.000, Mn +0.119, H +0.000, P +0.001, O +0.000. That splits what two elements cause together equally between them, and would add up to the first part if second order were exact.", "Orbital moments are means over a site's atoms, projected on orthogonalised (Löwdin) atomic orbitals, in second variation, and positive where parallel to the atom's spin.", "The dipolar part is summed over the spin density of the run without spin–orbit coupling. It leaves out each atom's field on itself, taking an atom to be all the points that lie nearest to it. With touching spheres as the atoms, it would be +0.004 meV per magnetic atom, in place of −0.001.", "In its projected form, r²SCAN sees the spin density only along the direction that is being tested, so a tilt of the spins away from that direction has no exchange field. Symmetry lets the spins cant when they lie along some of these directions. The projected form leaves out the energy of that canting, which can exceed the whole anisotropy, and reverse its sign. Second variation in the multicollinear form, which includes canting but can also give an ion a false anisotropy, above all one of spin ½, would make the whole energy along [−0.05 0 1] less that along b +0.105 meV per magnetic atom, in place of +0.117.", "The finest k-mesh has 432 points, with a smearing of 0.05 eV. The directions are compared by their free energies at that smearing. The PAW data and the cutoff, of 594 eV, are the defaults of the DFT code."]}, "run_times": {"this_property": ["r²SCAN single point (30 atoms, 54 k-points, spin-polarised): 43 s on 8 vCPUs (Intel Xeon).", "NumPy and SciPy, dipolar sum over the spin density: 26 s on 8 vCPUs (Intel Xeon).", "r²SCAN single point with force-theorem magnetic anisotropy, continued from the converged state, 2 runs (30 atoms, 54 k-points, 432-point k-mesh for the non-self-consistent bands, spin-polarised): 5.2 to 6.5 min each on 8 vCPUs (Intel Xeon).", "Together these used 1.7 vCPU-hours."]}}